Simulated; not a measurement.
{"formula": "Y5Ru2O12", "space_group": "C2/m", "property": "vacancy", "of": {"defect": "Ru vacancy", "charge": 0}, "method": {"name": "r²SCAN supercell, relaxed in a fixed cell", "program": "dft", "known_error": "In 25 pure metals the vacancy's energy was 0.3 eV from the measured one on average and up to 1.1 eV off, and five vacancies other than O's in compounds with a gap were 0.2 to 1.1 eV too low; no alloy or metallic compound was checked, and of magnetic compounds only two oxides, whose O vacancies were 0.3 and 0.9 eV too high."}, "notes": ["It is in an antiferromagnetic supercell of 114 atoms that repeats every 11.3 Å.", "In the compound the chemical potential of Ru is at most its element's, and wherever it is lower, the vacancy costs less by as much.", "Only the neutral defect was calculated, though in a crystal with a gap a charged one may cost less.", "The remaining notes are on the crystal's structure and ground state.", "r²SCAN can choose the wrong magnetic order, or give one to a crystal that really has none."], "caution": "Some of these results are doubtful; see the notes after them.", "structure": {"cell": {"a": 12.305, "b": 5.788, "c": 7.322, "beta": 107.5}, "sites": [["Y", "2a", 0, 0, 0], ["Y", "4i", 0.303, 0, 0.1401], ["Y", "4i", 0.3103, 0, 0.6714], ["Ru", "4h", 0, 0.2357, 0.5], ["O", "4i", -0.0001, 0, 0.3069], ["O", "4i", 0.4994, 0, 0.3182], ["O", "8j", 0.1534, 0.2509, 0.0746], ["O", "8j", 0.1637, 0.2581, 0.5825]], "relaxed_in": "r²SCAN", "starting_structure": "a calculated one from the Open Quantum Materials Database"}, "values": {"formation_energy_with_its_atom_put_in_its_element_eV": 6.01, "the_same_with_no_atom_moved_eV": 8.98, "element_as": "hcp Ru (space group P6_3/mmc)", "change_of_net_moment_muB": null}, "ground_state": {"method": "r²SCAN", "program": "dft", "energy_above_hull_meV_per_atom": 0, "magnetic_order": "antiferromagnetic"}, "notes_on_the_results": {"notes": ["Relaxing moves the nearest atoms: 6 O by 0.05 to 0.31 Å outwards. The only distance that shortens by 0.4 Å or more, to under 3.6 Å, is O–Y, from 3.72 to 3.27 Å.", "It has a net moment of 3.49 μB. This cell's electrons don't divide between the spins in whole numbers, as a lone defect's would, so its moment is unsure. The crystal's gap in r²SCAN is 1.26 eV, and the vacancy leaves 6.0 empty states in it, about 0.6 eV above the valence band (from 0.1 to 0.9 eV in this cell). Further empty levels lie down to about 0.3 eV under the conduction band, and its filled levels lie up to about 0.1 eV above the valence band.", "Many real oxides, nitrides and halides trap a hole on one or two anions beside a cation's vacancy, and a functional without exact exchange tends to spread it. So such a vacancy's empty levels may lie much deeper in the gap, and nothing here shows that it is a shallow acceptor.", "A learned potential (PET-OMat) gave DFT its first guess. It also pushed the atoms around this vacancy to look for other minima, and the lowest that it reached in that way led DFT to a higher form. From the undistorted crystal, DFT reached the same energy. Ten further starting structures for DFT had a new bond or two between the vacancy's anions, or one anion moved into the empty site. Those gave no clearly lower form. Also relaxed: the same site from a pushed guess, 0.12 eV higher (its largest move is Ru's 1.45 Å and its shortest new contact is O–Ru at 2.29 Å); the same site from a starting structure with bonded anions, 0.96 eV higher (its largest move is O's 0.76 Å and its shortest new contact is O–O at 1.46 Å); the same site from a starting structure with an anion in the empty site, 1.11 eV higher (its largest move is O's 0.97 Å and its shortest new contact is O–O at 1.44 Å); the same site from a starting structure with an anion in the empty site, 1.14 eV higher; the same site from a starting structure with bonded anions, 2.13 eV higher; the same site from a starting structure with an anion in the empty site, 2.53 eV higher; the same site from a starting structure with bonded anions, 3.31 eV higher; the same site from a starting structure with bonded anions, 3.34 eV higher.", "The remaining notes are on the crystal's structure and ground state.", "Without a U, the gap in r²SCAN of a compound with moments on an open d shell can be several times too narrow.", "The ground state leaves out spin–orbit coupling, which is strong on Ru, and can change or remove the moments, and with them the order and any gap."]}, "run_times": {"this_property": ["The learned potential PET-OMat, relaxations of a supercell with a vacancy (113 atoms, 1 defect position): 89 s on 16 vCPUs (AMD EPYC).", "r²SCAN relaxation in a fixed cell, 14 runs (4 k-points, spin-polarised): from 80 s (114 atoms, 6 steps) to 5.6 min (113 atoms, 27 steps) on 16 vCPUs, summing to 43 min.", "r²SCAN single point, 7 runs (spin-polarised): from 11 s (38 atoms, 12 k-points) to 3.0 min (113 atoms, 12 k-points) on 16 vCPUs (AMD EPYC), summing to 9.5 min.", "Together these used 14 vCPU-hours.", "Its runs, timed or not, include those on the perfect crystal, but not any shared ones behind its element's energy."]}}